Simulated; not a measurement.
{"formula": "Sr2NiRh4Sn3", "space_group": "P-4m2", "property": "Bader charges", "method": {"name": "r²SCAN, with Bader's analysis of the density", "program": "our DFT code", "known_error": "In our tests on over 100 crystals, our DFT code's and VASP's mean charges of an element differed by 0.01 e in the median, and by about 0.3 e at most, in perchlorates, where our DFT code's match a calculation with all the electrons."}, "notes": ["Sites are numbered by element in the order of the structure's list, and are given only where an element's atoms differ by 0.05 e or more.", "A Bader charge is not an oxidation state: in a salt it's usually smaller, and in an alloy it also counts how the atoms share the space.", "Our own script averages the atoms' charges, and gives any maximum of the density on a bond between two like atoms of a non-metal or metalloid to those atoms.", "Electrons between the atoms, as in an electride, count as an atom's unless the density has a maximum there.", "The values leave out spin–orbit coupling.", "The remaining notes are on the crystal's structure and ground state.", "A non-collinear magnetic order, of which none was calculated, may be lower.", "r²SCAN can give a metal moments that are too large, or that the real one lacks, and can choose the wrong order."], "values": {"mean_charges_e": {"Sr": 1.41, "Ni": -0.06, "Rh": -0.88, "Sn": 0.25}, "charges_of_unlike_sites_e": {"Rh1": -0.77, "Rh2": -0.76, "Rh3": -1.0, "Sn1": 0.35, "Sn2": 0.21}, "mean_basin_volumes_Å3": {"Sr": 18.4, "Ni": 16.1, "Rh": 23.0, "Sn": 21.7}}, "structure": {"cell": {"a": 4.416, "c": 10.767}, "sites": [["Sr", "2g", 0, 0.5, 0.2441], ["Ni", "1a", 0, 0, 0], ["Rh", "1c", 0.5, 0.5, 0.5], ["Rh", "1d", 0, 0, 0.5], ["Rh", "2g", 0, 0.5, 0.876], ["Sn", "1b", 0.5, 0.5, 0], ["Sn", "2g", 0, 0.5, 0.6301]], "relaxed_in": "r²SCAN", "starting_structure": "a calculated one from the Alexandria database"}, "ground_state": {"method": "r²SCAN", "program": "our DFT code", "energy_above_hull_meV_per_atom": 58, "magnetic_order": "antiferromagnetic"}, "run_times": {"this_property": ["Our DFT code, r²SCAN single point with Bader charges (20 atoms, 256 k-points, spin-polarised): 1.9 min on 16 vCPUs (AMD EPYC)."]}}